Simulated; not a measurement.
{"property": "XPS core-level shifts at a defect", "host": "wurtzite ZnO", "formula": "ZnO", "space_group": "P6_3mc", "defect": "Nb on a site of Zn", "symbol": "Nb_Zn(+3)", "charge": 3, "series": ["Core-level shifts of the host's atoms around a guest on a site of Zn in wurtzite ZnO"], "method": "Every value is calculated by DFT, and not measured, in the plane-wave PAW program VASP 6.6.1. The cell has 140 sites, on a lattice from r²SCAN in our DFT code, with one mean-value k-point, a cutoff of 410 eV, a finer grid for the density than usual and the PAW files Nb_sv, O and Zn. The start is the lowest state of this charge in an earlier search of many sites, shapes and spins, in r²SCAN and HSE06. Its relaxation is in the meta-GGA r²SCAN, as a closed shell. That state's bonds, charges and core levels are used to choose at most three atoms, within 5.5 Å of the defect. On that structure, r²SCAN, the screened hybrid HSE06 and the GGA PBEsol give each one's binding energy as the difference of two total energies (ΔSCF), without and with a whole core hole. Its electron leaves the cell, the valence electrons relax, and the atoms and the other core electrons are held. The hole has no spin, and there is no spin–orbit coupling. Such an energy holds a constant of the PAW file, so only its shift is given, from a reference in the same supercell. Our own code aligns each cell with the perfect one by its far atoms' core levels, and takes out the potential of a charged defect's images, as Kumagai and Oba's point charges (Phys. Rev. B 89, 195205) in the crystal's calculated static permittivity. Bader charges are from critic2, with the smooth valence density summed in the whole density's basins, so they can differ from all-electron ones. The warm-ups start from neutral atoms' density, which in a charged cell draws a harmless warning from VASP's mixer (BRMIX).", "definitions": "A positive shift is to a higher binding energy. It's that between two peaks of one sample, with one Fermi level, in the limit of few defects. A defect that moves the Fermi level also moves all the peaks together, which isn't counted. A charged defect's own potential is counted, with no screening by free carriers or by a nearby defect of the other sign. The initial-state part is from the Kohn–Sham core level in the ground state, and the screening part is the rest, which is negative where the electrons screen the hole better than at the reference. The final state is the one that an SCF with a closed shell reached, and there are no satellites, widths or intensities. Few atoms lie beside a dilute defect, so a shift doesn't show that its peak could be seen. A small v is a vacancy.", "lab_check": "This method missed its lab check, whose mark was a mean miss of 25%. On 36 shifts of a host's atom with one or two known bonds changed, r²SCAN's mean miss was 0.63 eV, or 56% of the measured shifts' mean size (59% in HSE06 and 52% in PBEsol). Of the 34 that were measured at 0.3 eV or more, it gave 33 the right sign and 1 almost no shift, but it gave the smaller shift of Si–H in silicon the wrong sign. All are lines of O, C, Si, Ge or As, so no metal's line was checked, and none was measured at a lone defect in a bulk crystal. They are of the same bond at a surface, at an interface or in a film, where its strain, screening and charge differ. Our shift was too large in 13 of the 14 where our defect was charged (mostly O–H), and too small in 15 of the 22 where it was neutral. On 6 shifts between two forms of a guest, mostly in heavily doped or implanted samples, r²SCAN's mean miss was 2.55 eV (89%), with every sign right. Most of that miss is from two shifts in SiO₂ between forms of opposite charge, which it made about 2.5 times too large.", "known_error": "In our tests in r²SCAN, a cell about twice as large moved 35 shifts at 16 charged defects by a mean 0.02 eV (1.5% of their mean size) and at most 0.08, and 12 shifts at 6 neutral ones by a mean 0.04 eV (6%) and at most 0.15, at a deep defect in silicon. A cutoff of 600 eV with harder PAW files for the light elements moved 20 shifts by a mean 0.01 eV (0.7%). Like atoms' core levels in the perfect cells differ by up to 0.04 eV, and mostly by under 0.01, so a shift of under 0.1 eV means little. Searching 47 defects again, with three times the random moves, found a state that was over 0.1 eV lower at 5 of their 154 stable charges (3%), all in oxides.", "notes": ["Nb's own line isn't given, as this defect is the reference for Nb's other forms in this crystal."], "lines": [{"line": "O 1s", "atom": "O2", "which": "the O whose bonds the defect changes most, or one of several such, which is on or near a site of its own, 1.9 Å from the nearest part of the defect", "neighbours_in_r²SCAN": "1 Nb at 1.89 Å and 3 Zn at 2.09 to 2.22 Å", "Bader_charge_in_r²SCAN_e": -1.21, "against": "the line of O in the perfect crystal", "shift_eV": {"r²SCAN": 2.1, "HSE06": 2.25, "PBEsol": 1.95}, "agreement_between_methods": "The three methods agree on the sign. They span 0.30 eV, or 14% of their mean size.", "parts_in_r²SCAN_eV": {"initial_state": 2.27, "screening": -0.17}, "alignment_and_images_included_in_r²SCAN_eV": 1.17, "reference_sites_in_r²SCAN": [{"neighbours": "4 Zn at 1.97 to 1.98 Å", "Bader_charge_e": -1.27}]}, {"line": "Zn 2p", "atom": "Zn17", "which": "the Zn whose bonds the defect changes most, or one of several such, which is on or near a site of its own, 5.4 Å from the nearest part of the defect", "neighbours_in_r²SCAN": "3 O at 1.90 Å", "Bader_charge_in_r²SCAN_e": 1.23, "against": "the line of Zn in the perfect crystal", "shift_eV": {"r²SCAN": 1.65, "HSE06": 1.72, "PBEsol": 1.56}, "agreement_between_methods": "The three methods agree on the sign. They span 0.16 eV, or 10% of their mean size.", "parts_in_r²SCAN_eV": {"initial_state": 1.82, "screening": -0.17}, "alignment_and_images_included_in_r²SCAN_eV": 1.05, "reference_sites_in_r²SCAN": [{"neighbours": "4 O at 1.97 to 1.98 Å", "Bader_charge_e": 1.27}]}], "structure_in_r²SCAN": {"shape": "One Nb lies on a 4-fold site of Zn, with 5 O at 1.89 to 2.25 Å. Of the host's other atoms, these have drawn apart: Zn–O from 1.98 to 3.14 Å.", "largest_force_eV_per_Å": 0.03, "triplet_above_the_closed_shell_at_this_structure_and_k_point_eV": 2.03, "nearest_and_most_shifted_atoms": {"columns": "atom, x, y and z (Å from the defect's middle), Bader charge (e), and initial-state shift (eV; O 1s and Zn 2p) from its own site in the perfect crystal, or for one of the defect's own atoms from its reference", "rows": ["Nb1 0.000 0.000 0.000 +2.72 –", "O2 -1.614 0.936 -0.273 -1.21 +2.27", "O3 1.614 0.936 -0.274 -1.21 +2.27", "O4 -0.003 -1.866 -0.277 -1.21 +2.26", "O5 0.001 -0.001 1.933 -1.23 +2.19", "O6 -0.002 -0.001 -2.247 -1.30 +1.52", "Zn7 -1.687 0.977 -2.496 +1.28 +1.65", "Zn8 1.681 0.973 -2.502 +1.28 +1.65", "Zn9 -0.002 -1.947 -2.506 +1.28 +1.66", "Zn10 1.722 -2.897 0.284 +1.28 +1.38", "Zn11 3.374 -0.043 0.283 +1.28 +1.40", "Zn12 -3.375 -0.044 0.282 +1.28 +1.40", "Zn13 -1.733 -2.898 0.281 +1.28 +1.39", "Zn14 -1.642 2.950 0.296 +1.28 +1.38", "Zn15 1.645 2.949 0.294 +1.28 +1.39", "Zn16 -1.665 0.966 2.855 +1.29 +1.40", "Zn17 -0.001 0.001 -5.385 +1.23 +1.82"]}, "primitive_cell_Å": ["3.2354 0.0000 0.0000", "-1.6177 2.8020 0.0000", "0.0000 0.0000 5.2115"], "supercell_matrix": [[2, 4, -1], [1, -3, -1], [-4, -3, -1]], "nearest_image_Å": 12.4}, "run_times": ["r²SCAN relaxation in VASP, with core levels and a triplet's single point (140 atoms): 725 s on 16 vCPUs (AMD EPYC).", "r²SCAN relaxation of the perfect cell in VASP, with core levels (140 atoms): 606 s on 16 vCPUs (AMD EPYC).", "r²SCAN single point in VASP, and its Bader charges in critic2, 2 runs (140 atoms): 384 to 525 s each on 16 vCPUs (AMD EPYC).", "r²SCAN single points without a core hole and with each, in VASP, from a semilocal warm-up, 3 runs (140 atoms): 648 to 909 s each on 16 vCPUs (AMD EPYC, Intel Xeon).", "HSE06 single point without a core hole, in VASP, from a semilocal warm-up, 2 runs (140 atoms): 999 to 1,811 s each on 16 vCPUs (AMD EPYC, Intel Xeon).", "HSE06 single point with a core hole, in VASP, from a semilocal warm-up, 4 runs (140 atoms): 1,057 to 2,003 s each on 16 vCPUs (AMD EPYC, Intel Xeon).", "PBEsol single points without a core hole and with each, in VASP, from a semilocal warm-up, 3 runs (140 atoms): 512 to 671 s each on 16 vCPUs (AMD EPYC).", "PBEsol single point without a core hole, in VASP, from a semilocal warm-up (140 atoms): 241 s on 16 vCPUs (AMD EPYC)."]}